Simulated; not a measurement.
{"formula": "Ag2RhF8", "space_group": "C2/m", "property": "magnetic ground state among collinear orders", "method": {"name": "r²SCAN", "program": "dft", "known_error": "On insulators without a U in our tests, it told rightly whether a magnet has a net moment or is an antiferromagnet in 124 of 135, missed measured ordered moments by 0.4 μB on average, and gave an order to 9 of 22 that really have none. Its competing phases and elements may have used one too. Put on one zero, their energies agreed within 0.13 meV per atom in nine of ten, but about one magnetic run in fifty ended in another state."}, "notes": ["The moments are spins alone, and a site's is that within a sphere whose radius is about 0.4 of its atom's shortest bond. That holds only a third to three quarters of a 4d or 5d ion's spin.", "A label such as F1 counts that element's sites, in the structure's order."], "caution": "Some of these results are doubtful; see the notes after them.", "values": {"magnetic_order": "antiferromagnetic", "kind_of_order_is_decided_in_this_method": true, "net_moment_μB_per_formula_unit": 0.0, "site_moments_μB": {"Ag": [0.46, -0.46], "Rh": [0.68, -0.68], "F1": [0.1, -0.1], "F2": [0.11, -0.11], "F3": [0.08, -0.08]}, "list_of_orders": [{"order": "parallel spins", "energy_meV_per_magnetic_atom": 0}, {"order": "the ground state's order (spins opposed in none of the Ag–Ag pairs at 3.34 Å, all at 3.41 Å, none of the Ag–Rh pairs at 4.08 Å and all of the Ag–Ag pairs at 4.48 Å)", "energy_meV_per_magnetic_atom": 0.3}, {"order": "spins opposed in all of the Ag–Ag pairs at 3.34 Å, none at 3.41 Å, half of the Ag–Rh pairs at 4.08 Å and all of the Ag–Ag pairs at 4.48 Å", "energy_meV_per_magnetic_atom": 1.1}, {"order": "spins opposed in none of the Ag–Ag pairs at 3.34 Å, all at 3.41 Å, all of the Ag–Rh pairs at 4.08 Å and all of the Ag–Ag pairs at 4.48 Å", "energy_meV_per_magnetic_atom": 4.3}, {"order": "Ag opposed to Rh (spins opposed in none of the Ag–Ag pairs at 3.34 Å, none at 3.41 Å, all of the Ag–Rh pairs at 4.08 Å and none of the Ag–Ag pairs at 4.48 Å)", "energy_meV_per_magnetic_atom": 17.5}]}, "structure": {"cell": {"a": 9.084, "b": 7.367, "c": 4.537, "beta": 85.44}, "sites": [["Ag", "4i", 0.3629, 0, 0.2609], ["Rh", "2a", 0, 0, 0], ["F", "4i", 0.1331, 0, 0.311], ["F", "4i", 0.4067, 0, 0.7509], ["F", "8j", 0.1215, 0.1823, 0.8142]], "relaxed_in": "r²SCAN", "starting_structure": "a calculated one from the Alexandria database"}, "ground_state": {"method": "r²SCAN", "program": "dft", "energy_above_hull_meV_per_atom": 43}, "notes_on_the_results": {"notes": ["By their coarse meshes of k-points, the list's energies can be several meV off.", "Spins are parallel out to 3.30 Å, and opposed in all of the Ag–Ag pairs at 3.43 Å and in none of the Ag–Rh pairs at 3.59 Å. The spins form (001) layers 1.2 to 2.2 Å apart, three up and three down. The pairs that F bridges at over 140° are Ag–F–Rh at 4.04 Å (142°), all parallel; and Ag–F–Ag at 4.54 Å (160°), all opposed.", "This is the lowest state found from 21 collinear starts. The list's distances and energies, per Ag or Rh atom, are from rougher runs with fewer k-points, on the structure relaxed from parallel spins. With the two compared states relaxed and with the full k-points, this state lies 6.1 meV per Ag or Rh atom below parallel spins. The list leaves out further states, from +1.8 up.", "Without a U, the gap in r²SCAN of a compound with moments on an open d shell can be several times too narrow.", "The ground state leaves out spin–orbit coupling, which is strong on Rh, and can change or remove the moments, and with them the order and any gap."]}}